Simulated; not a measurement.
{"formula": "K2Sn(AsO4)2", "space_group": "P-3", "property": "electric field gradients and quadrupole couplings", "method": {"name": "r²SCAN", "program": "dft", "known_error": "In our tests on 74 crystals, 83 quadrupole couplings of various elements lay typically 10% from the measured ones, and within 25% four times in five, though small ones can be far off."}, "notes": ["The gradients are for atoms at rest. Vzz is the tensor's principal value of largest size. A coupling is the size of eQVzz/h, for the isotope's tabulated quadrupole moment Q (Stone, IAEA, INDC(NDS)-0833, 2021). A site's number counts its element's sites in the structure's order.", "Spin–orbit coupling is left out, which can move the gradients at and beside Sn. In our tests it moved some heavy elements' by next to nothing, and Bi's in Bi₂Se₃ by over half.", "The remaining notes are on the crystal's structure and ground state.", "The gap in r²SCAN is typically 20 to 30% too narrow, by our tests."], "structure": {"cell": {"a": 5.128, "c": 9.375}, "sites": [["K", "2d", "1/3", "2/3", 0.3578], ["Sn", "1a", 0, 0, 0], ["As", "2d", "1/3", "2/3", 0.8148], ["O", "2d", "1/3", "2/3", 0.6374], ["O", "6g", 0.0336, 0.3382, 0.8706]], "relaxed_in": "r²SCAN", "starting_structure": "a guess, made by putting other elements into another crystal's structure, and relaxing or resizing it with learned potentials"}, "values": {"sites": {"K": {"Vzz_1e21_V_per_m2": -2.22, "asymmetry": 0.0, "isotope": "39K", "quadrupole_coupling_size_MHz": 3.24, "highest_NQR_line_MHz": 1.62}, "Sn": {"Vzz_1e21_V_per_m2": -0.79, "asymmetry": 0.0}, "As": {"Vzz_1e21_V_per_m2": -6.17, "asymmetry": 0.0, "Vzz_axis": "along c (towards a neighbouring O)", "isotope": "75As", "quadrupole_coupling_size_MHz": 46.4, "highest_NQR_line_MHz": 23.2}, "O1": {"Vzz_1e21_V_per_m2": 13.0, "asymmetry": 0.0, "isotope": "17O", "quadrupole_coupling_size_MHz": 8.05, "highest_NQR_line_MHz": 2.41}, "O2": {"Vzz_1e21_V_per_m2": 13.7, "asymmetry": 0.48, "isotope": "17O", "quadrupole_coupling_size_MHz": 8.48, "highest_NQR_line_MHz": 2.44}}}, "ground_state": {"method": "r²SCAN", "program": "dft", "energy_above_hull_meV_per_atom": 0, "magnetic_order": "none"}, "notes_on_the_results": {"notes": ["By Löwdin's projections, As's p orbital along the axis of Vzz holds 0.67 electrons, and the two across it 0.67 each on average. These counts move charge from anions to cations, so they compare only between sites with like neighbours, and to about 0.03 electron. In our tests an imbalance of under 0.2 electron followed the gradient poorly."]}, "run_times": {"this_property": ["r²SCAN single point with electric field gradients (13 atoms, 243 k-points): 26 s on 4 vCPUs (Intel Xeon).", "r²SCAN single point (13 atoms, 243 k-points): 33 s on 4 vCPUs (Intel Xeon).", "Together these used 3.9 vCPU-minutes."]}}